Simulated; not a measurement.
{"material": "amorphous Sn₀.₈Dy₀.₂O₁.₉ on GaN", "family": "amorphous insulators on GaN and silicon carbide", "design": {"channel": "GaN", "host": "Sn", "guest": "Dy", "share": 0.2, "nitrogen": 0}, "what": "one periodic stack of amorphous Sn₀.₈Dy₀.₂O₁.₉ and GaN(0001), with two interfaces", "formula": "Dy8Ga120Sn32H18N120O85", "method": "Quenched from the melt with the learned potential PET-MAD, and partly relaxed in r²SCAN (our DFT code) with the channel's inner planes held. The barriers use this stack's line-up, HSE06 edges for the channel, and dielectric-dependent PBE0 edges for the vibrating glass. The channel is two mirrored halves, whose backs are capped with hydrogen and face each other across a gap.", "check_against_measurements": {"summary": "Barriers for holes were compared with 18 photoemission values from three groups, mostly of simple oxides on GaN. A change of insulator within one group's values was 0.63 eV off, against 1.03 eV for predicting no change, but among the metal oxides alone it was hardly better than predicting no change. Barriers for electrons failed the same check (1.6 eV off, no better than no change), and oxynitrides, the interface's own dipole and the other properties are unchecked.", "properties": {"barrier for holes": {"bar": "missed, with an error in a change of 0.63 eV, where 0.5 was allowed and predicting no change gives 1.03", "least_change_taken_as_resolved": "0.65 eV"}}, "failed": {"barrier for electrons": "an error in a change of 1.63 eV, against a bar of 0.50 and 1.60 for predicting no change"}}, "known_limit": "Against 12 measured cases on GaN and SiC, ten of this method's conduction edges were within about 0.8 eV, as often high as low. MgO's was about 3 eV too low, and that of an oxide of Al and Ti 1.5 eV too high. So a change in the barrier for electrons between insulators was no better than predicting none. Where our DFT code holds a lanthanide's 4f shell in the core, it uses pslibrary's PAW files with an added f projector. That projector was set by agreement with VASP, so a repeat in VASP isn't wholly independent.", "caveats": ["The learned potential treated Dy as Y. DFT has Dy with its 4f shell in the core, so the edges leave out any 4f levels.", "By our own rule, a cell is partly crystallised if its cations' strongest Bragg peak is over half a perfect crystal's. Glassy ones have 0.15 to 0.4 of it, and some lie between.", "The hybrid's gaps of these glasses can miss those of real films by about 2 eV either way. Silica's is 9.9 eV against a measured 8.9 (Afanas'ev and Stesmans, 2000), and MgO's barriers on GaN are 2.3 eV for holes and 0.1 for electrons, against a measured 1.2 and 2.8 (Supardan and colleagues, 2019)."], "quench_ps": 13.8, "partly_crystallised": false, "strongest_bragg_peak_of_the_cations": 0.275, "barriers_ev": {"electrons": -0.656, "holes": 0.974}, "r2scan_gap_at_one_k_point_ev": 1.996, "largest_force_left_ev_angstrom": 0.085, "structure_from_learned_potential": {"lattice_angstrom": [[9.567, 5.524, 0.0], [-9.567, 5.524, 0.0], [0.0, 0.0, 46.658]], "sites_fractional": [["Ga", 0.0024, 0.5057, 0.6016], ["Ga", 0.1702, 0.8412, 0.6005], ["Ga", 0.0023, 0.0035, 0.6025], ["Ga", 0.1665, 0.3363, 0.6002], ["Ga", 0.3343, 0.6789, 0.6024], ["Ga", 0.3372, 0.175, 0.6013], ["Ga", 0.5056, 0.5101, 0.6009], ["Ga", 0.6676, 0.838, 0.6034], ["Ga", 0.5025, 0.0062, 0.6016], ["Ga", 0.6727, 0.3408, 0.5997], ["Ga", 0.834, 0.6685, 0.6028], ["Ga", 0.8382, 0.1711, 0.6018], ["N", 0.1682, 0.6734, 0.5877], ["N", 0.3367, 0.0081, 0.5873], ["N", 0.1684, 0.1688, 0.5873], ["N", 0.3351, 0.5086, 0.5889], ["N", 0.5029, 0.8405, 0.5876], ["N", 0.5046, 0.3419, 0.5873], ["N", 0.6716, 0.6735, 0.5878], ["N", 0.8356, 0.0032, 0.5885], ["N", 0.6707, 0.1708, 0.5878], ["N", 0.8369, 0.5069, 0.5869], ["N", 1.0, 0.8359, 0.5885], ["N", 0.0022, 0.3388, 0.587], ["Ga", 0.167, 0.6673, 0.5459], ["Ga", 0.3341, 0.0012, 0.5457], ["Ga", 0.1665, 0.1661, 0.5458], ["Ga", 0.3336, 0.5015, 0.5463], ["Ga", 0.5008, 0.8343, 0.5462], ["Ga", 0.5005, 0.3345, 0.5456], ["Ga", 0.6679, 0.668, 0.5461], ["Ga", 0.8335, 0.0, 0.5465], ["Ga", 0.6672, 0.1666, 0.5459], ["Ga", 0.8342, 0.5014, 0.5456], ["Ga", 0.9995, 0.8334, 0.5463], ["Ga", 0.9999, 0.3339, 0.5457], ["N", 0.0, 0.5, 0.532], ["N", 0.1667, 0.8333, 0.532], ["N", 0.0, 0.0, 0.532], ["N", 0.1667, 0.3333, 0.532], ["N", 0.3333, 0.6667, 0.532], ["N", 0.3333, 0.1667, 0.532], ["N", 0.5, 0.5, 0.532], ["N", 0.6667, 0.8333, 0.532], ["N", 0.5, 0.0, 0.532], ["N", 0.6667, 0.3333, 0.532], ["N", 0.8333, 0.6667, 0.532], ["N", 0.8333, 0.1667, 0.532], ["Ga", 0.0, 0.5, 0.49], ["Ga", 0.1667, 0.8333, 0.49], ["Ga", 0.0, 0.0, 0.49], ["Ga", 0.1667, 0.3333, 0.49], ["Ga", 0.3333, 0.6667, 0.49], ["Ga", 0.3333, 0.1667, 0.49], ["Ga", 0.5, 0.5, 0.49], ["Ga", 0.6667, 0.8333, 0.49], ["Ga", 0.5, 0.0, 0.49], ["Ga", 0.6667, 0.3333, 0.49], ["Ga", 0.8333, 0.6667, 0.49], ["Ga", 0.8333, 0.1667, 0.49], ["N", 0.1667, 0.6667, 0.4763], ["N", 0.3333, 1.0, 0.4763], ["N", 0.1667, 0.1667, 0.4763], ["N", 0.3333, 0.5, 0.4763], ["N", 0.5, 0.8333, 0.4763], ["N", 0.5, 0.3333, 0.4763], ["N", 0.6667, 0.6667, 0.4763], ["N", 0.8333, 1.0, 0.4763], ["N", 0.6667, 0.1667, 0.4763], ["N", 0.8333, 0.5, 0.4763], ["N", 0.0, 0.8333, 0.4763], ["N", 1.0, 0.3333, 0.4763], ["Ga", 0.1667, 0.6667, 0.4344], ["Ga", 0.3333, 1.0, 0.4344], ["Ga", 0.1667, 0.1667, 0.4344], ["Ga", 0.3333, 0.5, 0.4344], ["Ga", 0.5, 0.8333, 0.4344], ["Ga", 0.5, 0.3333, 0.4344], ["Ga", 0.6667, 0.6667, 0.4344], ["Ga", 0.8333, 1.0, 0.4344], ["Ga", 0.6667, 0.1667, 0.4344], ["Ga", 0.8333, 0.5, 0.4344], ["Ga", 0.0, 0.8333, 0.4344], ["Ga", 1.0, 0.3333, 0.4344], ["N", 0.0, 0.5, 0.4206], ["N", 0.1667, 0.8333, 0.4206], ["N", 0.0, 0.0, 0.4206], ["N", 0.1667, 0.3333, 0.4206], ["N", 0.3333, 0.6667, 0.4206], ["N", 0.3333, 0.1667, 0.4206], ["N", 0.5, 0.5, 0.4206], ["N", 0.6667, 0.8333, 0.4206], ["N", 0.5, 0.0, 0.4206], ["N", 0.6667, 0.3333, 0.4206], ["N", 0.8333, 0.6667, 0.4206], ["N", 0.8333, 0.1667, 0.4206], ["Ga", 0.0, 0.5, 0.3787], ["Ga", 0.1667, 0.8333, 0.3787], ["Ga", 0.0, 0.0, 0.3787], ["Ga", 0.1667, 0.3333, 0.3787], ["Ga", 0.3333, 0.6667, 0.3787], ["Ga", 0.3333, 0.1667, 0.3787], ["Ga", 0.5, 0.5, 0.3787], ["Ga", 0.6667, 0.8333, 0.3787], ["Ga", 0.5, 0.0, 0.3787], ["Ga", 0.6667, 0.3333, 0.3787], ["Ga", 0.8333, 0.6667, 0.3787], ["Ga", 0.8333, 0.1667, 0.3787], ["N", 0.1667, 0.6667, 0.365], ["N", 0.3333, 1.0, 0.365], ["N", 0.1667, 0.1667, 0.365], ["N", 0.3333, 0.5, 0.365], ["N", 0.5, 0.8333, 0.365], ["N", 0.5, 0.3333, 0.365], ["N", 0.6667, 0.6667, 0.365], ["N", 0.8333, 1.0, 0.365], ["N", 0.6667, 0.1667, 0.365], ["N", 0.8333, 0.5, 0.365], ["N", 0.0, 0.8333, 0.365], ["N", 1.0, 0.3333, 0.365], ["H", 0.3333, 1.0, 0.3431], ["H", 0.1667, 0.1667, 0.3431], ["H", 0.3333, 0.5, 0.3431], ["H", 0.5, 0.8333, 0.3431], ["H", 0.6667, 0.6667, 0.3431], ["H", 0.6667, 0.1667, 0.3431], ["H", 0.8333, 0.5, 0.3431], ["H", 0.0, 0.8333, 0.3431], ["H", 1.0, 0.3333, 0.3431], ["Ga", 0.9959, 0.4958, 0.9972], ["Ga", 0.1709, 0.8341, 0.999], ["Ga", 0.002, 0.0008, 0.0004], ["Ga", 0.166, 0.3335, 0.9989], ["Ga", 0.3321, 0.665, 0.9993], ["Ga", 0.3359, 0.1669, 0.0011], ["Ga", 0.5001, 0.5033, 0.0006], ["Ga", 0.6601, 0.8292, 0.0016], ["Ga", 0.4994, 0.9974, 0.0011], ["Ga", 0.6672, 0.3306, 0.0007], ["Ga", 0.8295, 0.6626, 0.0027], ["Ga", 0.8299, 0.1638, 0.9969], ["N", 0.1621, 0.6613, 0.0123], ["N", 0.3352, 0.0018, 0.0145], ["N", 0.1682, 0.1685, 0.0134], ["N", 0.3296, 0.4978, 0.0137], ["N", 0.4944, 0.8296, 0.015], ["N", 0.5021, 0.3352, 0.0138], ["N", 0.6643, 0.6659, 0.0157], ["N", 0.8324, 0.9998, 0.0127], ["N", 0.6685, 0.1656, 0.0139], ["N", 0.8342, 0.4963, 0.0139], ["N", 0.0023, 0.8325, 0.0132], ["N", 0.9977, 0.3308, 0.0118], ["Ga", 0.1659, 0.6655, 0.0546], ["Ga", 0.3337, 0.0002, 0.0558], ["Ga", 0.1671, 0.1675, 0.0555], ["Ga", 0.3327, 0.4999, 0.0554], ["Ga", 0.4989, 0.8325, 0.056], ["Ga", 0.5006, 0.3339, 0.0555], ["Ga", 0.6659, 0.6663, 0.0565], ["Ga", 0.8332, 0.0007, 0.055], ["Ga", 0.6675, 0.1665, 0.0554], ["Ga", 0.834, 0.4989, 0.0556], ["Ga", 0.0012, 0.8336, 0.0554], ["Ga", 0.9994, 0.3331, 0.0544], ["N", 0.0, 0.5, 0.0694], ["N", 0.1667, 0.8333, 0.0694], ["N", 0.0, 0.0, 0.0694], ["N", 0.1667, 0.3333, 0.0694], ["N", 0.3333, 0.6667, 0.0694], ["N", 0.3333, 0.1667, 0.0694], ["N", 0.5, 0.5, 0.0694], ["N", 0.6667, 0.8333, 0.0694], ["N", 0.5, 0.0, 0.0694], ["N", 0.6667, 0.3333, 0.0694], ["N", 0.8333, 0.6667, 0.0694], ["N", 0.8333, 0.1667, 0.0694], ["Ga", 0.0, 0.5, 0.1113], ["Ga", 0.1667, 0.8333, 0.1113], ["Ga", 0.0, 0.0, 0.1113], ["Ga", 0.1667, 0.3333, 0.1113], ["Ga", 0.3333, 0.6667, 0.1113], ["Ga", 0.3333, 0.1667, 0.1113], ["Ga", 0.5, 0.5, 0.1113], ["Ga", 0.6667, 0.8333, 0.1113], ["Ga", 0.5, 0.0, 0.1113], ["Ga", 0.6667, 0.3333, 0.1113], ["Ga", 0.8333, 0.6667, 0.1113], ["Ga", 0.8333, 0.1667, 0.1113], ["N", 0.1667, 0.6667, 0.125], ["N", 0.3333, 1.0, 0.125], ["N", 0.1667, 0.1667, 0.125], ["N", 0.3333, 0.5, 0.125], ["N", 0.5, 0.8333, 0.125], ["N", 0.5, 0.3333, 0.125], ["N", 0.6667, 0.6667, 0.125], ["N", 0.8333, 1.0, 0.125], ["N", 0.6667, 0.1667, 0.125], ["N", 0.8333, 0.5, 0.125], ["N", 0.0, 0.8333, 0.125], ["N", 1.0, 0.3333, 0.125], ["Ga", 0.1667, 0.6667, 0.167], ["Ga", 0.3333, 1.0, 0.167], ["Ga", 0.1667, 0.1667, 0.167], ["Ga", 0.3333, 0.5, 0.167], ["Ga", 0.5, 0.8333, 0.167], ["Ga", 0.5, 0.3333, 0.167], ["Ga", 0.6667, 0.6667, 0.167], ["Ga", 0.8333, 1.0, 0.167], ["Ga", 0.6667, 0.1667, 0.167], ["Ga", 0.8333, 0.5, 0.167], ["Ga", 0.0, 0.8333, 0.167], ["Ga", 1.0, 0.3333, 0.167], ["N", 0.0, 0.5, 0.1807], ["N", 0.1667, 0.8333, 0.1807], ["N", 0.0, 0.0, 0.1807], ["N", 0.1667, 0.3333, 0.1807], ["N", 0.3333, 0.6667, 0.1807], ["N", 0.3333, 0.1667, 0.1807], ["N", 0.5, 0.5, 0.1807], ["N", 0.6667, 0.8333, 0.1807], ["N", 0.5, 0.0, 0.1807], ["N", 0.6667, 0.3333, 0.1807], ["N", 0.8333, 0.6667, 0.1807], ["N", 0.8333, 0.1667, 0.1807], ["Ga", 0.0, 0.5, 0.2227], ["Ga", 0.1667, 0.8333, 0.2227], ["Ga", 0.0, 0.0, 0.2227], ["Ga", 0.1667, 0.3333, 0.2227], ["Ga", 0.3333, 0.6667, 0.2227], ["Ga", 0.3333, 0.1667, 0.2227], ["Ga", 0.5, 0.5, 0.2227], ["Ga", 0.6667, 0.8333, 0.2227], ["Ga", 0.5, 0.0, 0.2227], ["Ga", 0.6667, 0.3333, 0.2227], ["Ga", 0.8333, 0.6667, 0.2227], ["Ga", 0.8333, 0.1667, 0.2227], ["N", 0.1667, 0.6667, 0.2364], ["N", 0.3333, 1.0, 0.2364], ["N", 0.1667, 0.1667, 0.2364], ["N", 0.3333, 0.5, 0.2364], ["N", 0.5, 0.8333, 0.2364], ["N", 0.5, 0.3333, 0.2364], ["N", 0.6667, 0.6667, 0.2364], ["N", 0.8333, 1.0, 0.2364], ["N", 0.6667, 0.1667, 0.2364], ["N", 0.8333, 0.5, 0.2364], ["N", 0.0, 0.8333, 0.2364], ["N", 1.0, 0.3333, 0.2364], ["H", 0.3333, 1.0, 0.2582], ["H", 0.1667, 0.1667, 0.2582], ["H", 0.3333, 0.5, 0.2582], ["H", 0.5, 0.8333, 0.2582], ["H", 0.6667, 0.6667, 0.2582], ["H", 0.6667, 0.1667, 0.2582], ["H", 0.8333, 0.5, 0.2582], ["H", 0.0, 0.8333, 0.2582], ["H", 1.0, 0.3333, 0.2582], ["O", 0.18, 0.8692, 0.6401], ["O", 0.5916, 0.6641, 0.6979], ["O", 0.1686, 0.0273, 0.9085], ["O", 0.5375, 0.8373, 0.8527], ["O", 0.5338, 0.9471, 0.7497], ["Sn", 0.9154, 0.9075, 0.7233], ["O", 0.8548, 0.825, 0.8922], ["Sn", 0.5369, 0.4065, 0.8777], ["O", 0.7557, 0.2984, 0.8235], ["O", 0.371, 0.2179, 0.6403], ["O", 0.6608, 0.8894, 0.9118], ["O", 0.8166, 0.2446, 0.8986], ["Sn", 0.0123, 0.0167, 0.8797], ["Sn", 0.8655, 0.5594, 0.9338], ["O", 0.9159, 0.158, 0.8019], ["O", 0.1512, 0.3235, 0.9575], ["O", 0.9966, 0.7627, 0.9321], ["Sn", 0.1478, 0.7247, 0.7324], ["O", 0.1533, 0.7579, 0.6898], ["O", 0.8751, 0.0274, 0.6939], ["O", 0.5218, 0.6465, 0.771], ["O", 0.489, 0.8521, 0.6913], ["Sn", 0.6961, 0.5733, 0.6787], ["O", 0.5443, 0.9987, 0.9633], ["O", 0.3442, 0.3526, 0.7416], ["O", 0.1224, 0.6893, 0.7757], ["O", 0.3664, 0.7675, 0.7968], ["O", 0.3414, 0.1781, 0.9607], ["O", 0.2668, 0.2167, 0.7966], ["O", 0.8601, 0.7466, 0.6944], ["Sn", 0.7307, 0.463, 0.8092], ["Sn", 0.0797, 0.1741, 0.7815], ["Sn", 0.126, 0.5818, 0.8802], ["O", 0.7978, 0.2119, 0.7413], ["Dy", 0.697, 0.0439, 0.7098], ["O", 0.8134, 0.4805, 0.6941], ["O", 0.092, 0.9692, 0.6982], ["Dy", 0.1886, 0.4257, 0.7205], ["O", 0.1381, 0.4478, 0.9074], ["O", 0.3849, 0.0618, 0.6898], ["Sn", 0.5177, 0.757, 0.7375], ["O", 0.929, 0.5174, 0.8959], ["Sn", 0.8669, 0.3587, 0.6634], ["O", 0.8278, 0.1747, 0.9564], ["Sn", 0.5177, 0.735, 0.812], ["O", 0.2662, 0.9327, 0.7434], ["Sn", 0.0174, 0.8351, 0.6654], ["O", 0.0077, 0.9998, 0.6426], ["O", 0.5463, 0.2603, 0.905], ["Sn", 0.3143, 0.1108, 0.8295], ["Sn", 0.5165, 0.3552, 0.9406], ["O", 0.9045, 0.6432, 0.8137], ["Sn", 0.3466, 0.3678, 0.663], ["O", 0.4912, 0.1172, 0.7939], ["Sn", 0.3893, 0.4287, 0.7817], ["O", 0.6556, 0.3165, 0.9605], ["O", 0.347, 0.7257, 0.6415], ["Sn", 0.5279, 0.2062, 0.6637], ["O", 0.3712, 0.709, 0.903], ["O", 0.9679, 0.4738, 0.9559], ["O", 0.713, 0.4596, 0.8556], ["O", 0.8652, 0.1894, 0.6411], ["Dy", 0.706, 0.1536, 0.7855], ["O", 0.9731, 0.778, 0.7463], ["O", 0.5522, 0.4402, 0.8012], ["O", 0.2175, 0.9329, 0.8037], ["Sn", 0.3838, 0.86, 0.8707], ["Sn", 0.4921, 0.7013, 0.6653], ["O", 0.6441, 0.8082, 0.9629], ["Dy", 0.3524, 0.5228, 0.9242], ["O", 0.8416, 0.0062, 0.8596], ["O", 0.4244, 0.956, 0.9132], ["O", 0.0173, 0.4483, 0.8479], ["O", 0.3492, 0.6614, 0.96], ["O", 0.5111, 0.5324, 0.6413], ["Sn", 0.2022, 0.8781, 0.9244], ["O", 0.6912, 0.3486, 0.6394], ["O", 0.1982, 0.2422, 0.6913], ["Sn", 0.9781, 0.3041, 0.93], ["O", 0.4881, 0.0264, 0.6409], ["Sn", 0.4927, 0.8314, 0.9384], ["O", 0.6554, 0.83, 0.6419], ["O", 0.022, 0.1537, 0.911], ["O", 0.9949, 0.3211, 0.6891], ["O", 0.8405, 0.6722, 0.6433], ["Sn", 0.025, 0.7988, 0.7882], ["Dy", 0.1723, 0.5602, 0.8067], ["Sn", 0.3359, 0.8764, 0.6682], ["O", 0.5252, 0.5832, 0.8849], ["O", 0.3491, 0.3274, 0.9147], ["O", 0.3911, 0.2884, 0.8513], ["O", 0.6786, 0.5181, 0.9172], ["Dy", 0.8255, 0.8294, 0.939], ["O", 0.0644, 0.094, 0.743], ["Dy", 0.632, 0.1473, 0.9274], ["O", 0.6581, 0.9368, 0.8], ["Sn", 0.3732, 0.9303, 0.7778], ["O", 0.1685, 0.3116, 0.6391], ["O", 0.0016, 0.5144, 0.6402], ["Sn", 0.6677, 0.792, 0.8748], ["Sn", 0.1777, 0.168, 0.9376], ["O", 0.3591, 0.5338, 0.8153], ["O", 0.1621, 0.3848, 0.7744], ["O", 0.6917, 0.2117, 0.6856], ["Sn", 0.0125, 0.1659, 0.6666], ["O", 0.247, 0.8575, 0.9634], ["O", 0.0365, 0.5137, 0.73], ["Sn", 0.8329, 0.4007, 0.7317], ["O", 0.3069, 0.6582, 0.7334], ["O", 0.4076, 0.0306, 0.8533], ["Dy", 0.2705, 0.1306, 0.722], ["O", 0.5219, 0.374, 0.6844], ["O", 0.697, 0.7514, 0.8316], ["Sn", 0.8243, 0.3608, 0.8641], ["O", 0.4728, 0.4849, 0.9616], ["O", 0.1788, 0.7837, 0.8873], ["O", 0.7311, 0.8843, 0.7373], ["O", 0.965, 0.9465, 0.7926], ["O", 0.7903, 0.6372, 0.9648], ["O", 0.1132, 0.0424, 0.8445], ["O", 0.3264, 0.5216, 0.6818], ["Sn", 0.8292, 0.9592, 0.8184], ["O", 0.2563, 0.6793, 0.8481], ["O", 0.7598, 0.3942, 0.7704], ["O", 0.015, 0.0085, 0.9608]]}, "structure_after_r2scan": {"lattice_angstrom": [[9.567, 5.524, 0.0], [-9.567, 5.524, 0.0], [0.0, 0.0, 46.658]], "sites_fractional": [["Ga", 0.0006, 0.5009, 0.602], ["Ga", 0.1685, 0.8366, 0.6004], ["Ga", 0.001, 0.9986, 0.6022], ["Ga", 0.1649, 0.3316, 0.6003], ["Ga", 0.333, 0.6739, 0.6022], ["Ga", 0.3355, 0.1702, 0.6009], ["Ga", 0.5041, 0.5052, 0.6006], ["Ga", 0.666, 0.8336, 0.6032], ["Ga", 0.5006, 0.0012, 0.6013], ["Ga", 0.671, 0.3365, 0.5999], ["Ga", 0.8318, 0.6639, 0.6024], ["Ga", 0.837, 0.1665, 0.6014], ["N", 0.1666, 0.6687, 0.5879], ["N", 0.3349, 0.0035, 0.5873], ["N", 0.1669, 0.1645, 0.5872], ["N", 0.3337, 0.5041, 0.589], ["N", 0.5011, 0.836, 0.5876], ["N", 0.5033, 0.3377, 0.5873], ["N", 0.6698, 0.6693, 0.5877], ["N", 0.8344, 0.9986, 0.5885], ["N", 0.6692, 0.1668, 0.588], ["N", 0.8356, 0.5025, 0.5871], ["N", 0.9985, 0.8315, 0.5884], ["N", 0.0012, 0.3348, 0.5871], ["Ga", 0.1666, 0.6666, 0.546], ["Ga", 0.3338, 0.0007, 0.5457], ["Ga", 0.1664, 0.1658, 0.5457], ["Ga", 0.3333, 0.501, 0.5463], ["Ga", 0.5005, 0.8338, 0.5461], ["Ga", 0.5005, 0.3341, 0.5456], ["Ga", 0.6677, 0.6676, 0.546], ["Ga", 0.8333, 0.9995, 0.5464], ["Ga", 0.6671, 0.1663, 0.5459], ["Ga", 0.8341, 0.5009, 0.5457], ["Ga", 0.9993, 0.833, 0.5462], ["Ga", 1.0, 0.3337, 0.5457], ["N", 0.0, 0.5, 0.532], ["N", 0.1667, 0.8333, 0.532], ["N", 0.0, 0.0, 0.532], ["N", 0.1667, 0.3333, 0.532], ["N", 0.3333, 0.6667, 0.532], ["N", 0.3333, 0.1667, 0.532], ["N", 0.5, 0.5, 0.532], ["N", 0.6667, 0.8333, 0.532], ["N", 0.5, 0.0, 0.532], ["N", 0.6667, 0.3333, 0.532], ["N", 0.8333, 0.6667, 0.532], ["N", 0.8333, 0.1667, 0.532], ["Ga", 0.0, 0.5, 0.49], ["Ga", 0.1667, 0.8333, 0.49], ["Ga", 0.0, 0.0, 0.49], ["Ga", 0.1667, 0.3333, 0.49], ["Ga", 0.3333, 0.6667, 0.49], ["Ga", 0.3333, 0.1667, 0.49], ["Ga", 0.5, 0.5, 0.49], ["Ga", 0.6667, 0.8333, 0.49], ["Ga", 0.5, 0.0, 0.49], ["Ga", 0.6667, 0.3333, 0.49], ["Ga", 0.8333, 0.6667, 0.49], ["Ga", 0.8333, 0.1667, 0.49], ["N", 0.1667, 0.6667, 0.4763], ["N", 0.3333, 1.0, 0.4763], ["N", 0.1667, 0.1667, 0.4763], ["N", 0.3333, 0.5, 0.4763], ["N", 0.5, 0.8333, 0.4763], ["N", 0.5, 0.3333, 0.4763], ["N", 0.6667, 0.6667, 0.4763], ["N", 0.8333, 1.0, 0.4763], ["N", 0.6667, 0.1667, 0.4763], ["N", 0.8333, 0.5, 0.4763], ["N", 0.0, 0.8333, 0.4763], ["N", 1.0, 0.3333, 0.4763], ["Ga", 0.1667, 0.6667, 0.4344], ["Ga", 0.3333, 1.0, 0.4344], ["Ga", 0.1667, 0.1667, 0.4344], ["Ga", 0.3333, 0.5, 0.4344], ["Ga", 0.5, 0.8333, 0.4344], ["Ga", 0.5, 0.3333, 0.4344], ["Ga", 0.6667, 0.6667, 0.4344], ["Ga", 0.8333, 1.0, 0.4344], ["Ga", 0.6667, 0.1667, 0.4344], ["Ga", 0.8333, 0.5, 0.4344], ["Ga", 0.0, 0.8333, 0.4344], ["Ga", 1.0, 0.3333, 0.4344], ["N", 0.0, 0.5, 0.4206], ["N", 0.1667, 0.8333, 0.4206], ["N", 0.0, 0.0, 0.4206], ["N", 0.1667, 0.3333, 0.4206], ["N", 0.3333, 0.6667, 0.4206], ["N", 0.3333, 0.1667, 0.4206], ["N", 0.5, 0.5, 0.4206], ["N", 0.6667, 0.8333, 0.4206], ["N", 0.5, 0.0, 0.4206], ["N", 0.6667, 0.3333, 0.4206], ["N", 0.8333, 0.6667, 0.4206], ["N", 0.8333, 0.1667, 0.4206], ["Ga", 0.0, 0.5, 0.3787], ["Ga", 0.1667, 0.8333, 0.3787], ["Ga", 0.0, 0.0, 0.3787], ["Ga", 0.1667, 0.3333, 0.3787], ["Ga", 0.3333, 0.6667, 0.3787], ["Ga", 0.3333, 0.1667, 0.3787], ["Ga", 0.5, 0.5, 0.3787], ["Ga", 0.6667, 0.8333, 0.3787], ["Ga", 0.5, 0.0, 0.3787], ["Ga", 0.6667, 0.3333, 0.3787], ["Ga", 0.8333, 0.6667, 0.3787], ["Ga", 0.8333, 0.1667, 0.3787], ["N", 0.1667, 0.6667, 0.365], ["N", 0.3333, 1.0, 0.365], ["N", 0.1667, 0.1667, 0.365], ["N", 0.3333, 0.5, 0.365], ["N", 0.5, 0.8333, 0.365], ["N", 0.5, 0.3333, 0.365], ["N", 0.6667, 0.6667, 0.365], ["N", 0.8333, 1.0, 0.365], ["N", 0.6667, 0.1667, 0.365], ["N", 0.8333, 0.5, 0.365], ["N", 0.0, 0.8333, 0.365], ["N", 1.0, 0.3333, 0.365], ["H", 0.3333, 1.0, 0.3431], ["H", 0.1667, 0.1667, 0.3431], ["H", 0.3333, 0.5, 0.3431], ["H", 0.5, 0.8333, 0.3431], ["H", 0.6667, 0.6667, 0.3431], ["H", 0.6667, 0.1667, 0.3431], ["H", 0.8333, 0.5, 0.3431], ["H", 0.0, 0.8333, 0.3431], ["H", 1.0, 0.3333, 0.3431], ["Ga", 0.9948, 0.4952, 0.9971], ["Ga", 0.1705, 0.8342, 0.9991], ["Ga", 0.0013, 0.0003, 0.0004], ["Ga", 0.165, 0.3328, 0.9988], ["Ga", 0.3316, 0.6648, 0.9995], ["Ga", 0.3349, 0.1666, 0.0011], ["Ga", 0.4989, 0.5028, 0.0005], ["Ga", 0.6599, 0.8289, 0.0017], ["Ga", 0.4989, 0.9965, 0.0011], ["Ga", 0.6659, 0.3297, 0.0007], ["Ga", 0.8288, 0.6623, 0.0027], ["Ga", 0.8292, 0.1632, 0.997], ["N", 0.1614, 0.6612, 0.0122], ["N", 0.335, 0.0016, 0.0144], ["N", 0.1674, 0.1683, 0.0133], ["N", 0.3286, 0.4971, 0.0136], ["N", 0.4942, 0.8292, 0.0151], ["N", 0.5012, 0.3347, 0.0138], ["N", 0.6634, 0.6649, 0.0156], ["N", 0.8322, 0.9996, 0.0127], ["N", 0.6677, 0.1649, 0.0138], ["N", 0.8332, 0.4956, 0.0138], ["N", 0.0017, 0.8324, 0.0131], ["N", 0.9971, 0.3306, 0.0117], ["Ga", 0.1656, 0.6654, 0.0547], ["Ga", 0.3338, 0.0002, 0.0559], ["Ga", 0.167, 0.1676, 0.0555], ["Ga", 0.3325, 0.4997, 0.0554], ["Ga", 0.4988, 0.8325, 0.0561], ["Ga", 0.5005, 0.3339, 0.0556], ["Ga", 0.6657, 0.6663, 0.0565], ["Ga", 0.8331, 0.0007, 0.055], ["Ga", 0.6674, 0.1664, 0.0554], ["Ga", 0.8339, 0.499, 0.0556], ["Ga", 0.001, 0.8336, 0.0554], ["Ga", 0.9994, 0.3331, 0.0545], ["N", 0.0, 0.5, 0.0694], ["N", 0.1667, 0.8333, 0.0694], ["N", 0.0, 0.0, 0.0694], ["N", 0.1667, 0.3333, 0.0694], ["N", 0.3333, 0.6667, 0.0694], ["N", 0.3333, 0.1667, 0.0694], ["N", 0.5, 0.5, 0.0694], ["N", 0.6667, 0.8333, 0.0694], ["N", 0.5, 0.0, 0.0694], ["N", 0.6667, 0.3333, 0.0694], ["N", 0.8333, 0.6667, 0.0694], ["N", 0.8333, 0.1667, 0.0694], ["Ga", 0.0, 0.5, 0.1113], ["Ga", 0.1667, 0.8333, 0.1113], ["Ga", 0.0, 0.0, 0.1113], ["Ga", 0.1667, 0.3333, 0.1113], ["Ga", 0.3333, 0.6667, 0.1113], ["Ga", 0.3333, 0.1667, 0.1113], ["Ga", 0.5, 0.5, 0.1113], ["Ga", 0.6667, 0.8333, 0.1113], ["Ga", 0.5, 0.0, 0.1113], ["Ga", 0.6667, 0.3333, 0.1113], ["Ga", 0.8333, 0.6667, 0.1113], ["Ga", 0.8333, 0.1667, 0.1113], ["N", 0.1667, 0.6667, 0.125], ["N", 0.3333, 1.0, 0.125], ["N", 0.1667, 0.1667, 0.125], ["N", 0.3333, 0.5, 0.125], ["N", 0.5, 0.8333, 0.125], ["N", 0.5, 0.3333, 0.125], ["N", 0.6667, 0.6667, 0.125], ["N", 0.8333, 1.0, 0.125], ["N", 0.6667, 0.1667, 0.125], ["N", 0.8333, 0.5, 0.125], ["N", 0.0, 0.8333, 0.125], ["N", 1.0, 0.3333, 0.125], ["Ga", 0.1667, 0.6667, 0.167], ["Ga", 0.3333, 1.0, 0.167], ["Ga", 0.1667, 0.1667, 0.167], ["Ga", 0.3333, 0.5, 0.167], ["Ga", 0.5, 0.8333, 0.167], ["Ga", 0.5, 0.3333, 0.167], ["Ga", 0.6667, 0.6667, 0.167], ["Ga", 0.8333, 1.0, 0.167], ["Ga", 0.6667, 0.1667, 0.167], ["Ga", 0.8333, 0.5, 0.167], ["Ga", 0.0, 0.8333, 0.167], ["Ga", 1.0, 0.3333, 0.167], ["N", 0.0, 0.5, 0.1807], ["N", 0.1667, 0.8333, 0.1807], ["N", 0.0, 0.0, 0.1807], ["N", 0.1667, 0.3333, 0.1807], ["N", 0.3333, 0.6667, 0.1807], ["N", 0.3333, 0.1667, 0.1807], ["N", 0.5, 0.5, 0.1807], ["N", 0.6667, 0.8333, 0.1807], ["N", 0.5, 0.0, 0.1807], ["N", 0.6667, 0.3333, 0.1807], ["N", 0.8333, 0.6667, 0.1807], ["N", 0.8333, 0.1667, 0.1807], ["Ga", 0.0, 0.5, 0.2227], ["Ga", 0.1667, 0.8333, 0.2227], ["Ga", 0.0, 0.0, 0.2227], ["Ga", 0.1667, 0.3333, 0.2227], ["Ga", 0.3333, 0.6667, 0.2227], ["Ga", 0.3333, 0.1667, 0.2227], ["Ga", 0.5, 0.5, 0.2227], ["Ga", 0.6667, 0.8333, 0.2227], ["Ga", 0.5, 0.0, 0.2227], ["Ga", 0.6667, 0.3333, 0.2227], ["Ga", 0.8333, 0.6667, 0.2227], ["Ga", 0.8333, 0.1667, 0.2227], ["N", 0.1667, 0.6667, 0.2364], ["N", 0.3333, 1.0, 0.2364], ["N", 0.1667, 0.1667, 0.2364], ["N", 0.3333, 0.5, 0.2364], ["N", 0.5, 0.8333, 0.2364], ["N", 0.5, 0.3333, 0.2364], ["N", 0.6667, 0.6667, 0.2364], ["N", 0.8333, 1.0, 0.2364], ["N", 0.6667, 0.1667, 0.2364], ["N", 0.8333, 0.5, 0.2364], ["N", 0.0, 0.8333, 0.2364], ["N", 1.0, 0.3333, 0.2364], ["H", 0.3333, 1.0, 0.2582], ["H", 0.1667, 0.1667, 0.2582], ["H", 0.3333, 0.5, 0.2582], ["H", 0.5, 0.8333, 0.2582], ["H", 0.6667, 0.6667, 0.2582], ["H", 0.6667, 0.1667, 0.2582], ["H", 0.8333, 0.5, 0.2582], ["H", 0.0, 0.8333, 0.2582], ["H", 1.0, 0.3333, 0.2582], ["O", 0.1755, 0.8543, 0.6403], ["O", 0.5894, 0.648, 0.6973], ["O", 0.1668, 0.0241, 0.9082], ["O", 0.5325, 0.8258, 0.8525], ["O", 0.5291, 0.9335, 0.7495], ["Sn", 0.9093, 0.8912, 0.7231], ["O", 0.8518, 0.8178, 0.8919], ["Sn", 0.5244, 0.395, 0.8776], ["O", 0.7495, 0.2864, 0.8238], ["O", 0.3674, 0.2055, 0.6402], ["O", 0.6593, 0.8786, 0.9116], ["O", 0.8115, 0.2381, 0.8986], ["Sn", 0.0072, 0.01, 0.8795], ["Sn", 0.8632, 0.557, 0.9336], ["O", 0.9116, 0.1448, 0.8015], ["O", 0.149, 0.3214, 0.957], ["O", 0.9961, 0.759, 0.931], ["Sn", 0.1443, 0.71, 0.7326], ["O", 0.1507, 0.745, 0.6901], ["O", 0.8703, 0.0124, 0.6938], ["O", 0.5127, 0.6341, 0.7705], ["O", 0.4862, 0.8368, 0.6917], ["Sn", 0.6934, 0.5582, 0.6781], ["O", 0.5412, 0.9948, 0.9632], ["O", 0.3364, 0.3386, 0.7413], ["O", 0.1116, 0.6698, 0.7759], ["O", 0.3596, 0.7549, 0.7968], ["O", 0.3393, 0.1792, 0.9607], ["O", 0.2615, 0.2033, 0.7962], ["O", 0.8578, 0.729, 0.6947], ["Sn", 0.7233, 0.4505, 0.8092], ["Sn", 0.075, 0.1602, 0.7811], ["Sn", 0.1175, 0.5751, 0.8797], ["O", 0.7892, 0.1985, 0.7415], ["Dy", 0.6935, 0.0307, 0.7098], ["O", 0.8057, 0.4617, 0.6945], ["O", 0.0866, 0.9554, 0.6981], ["Dy", 0.1847, 0.4117, 0.72], ["O", 0.1321, 0.4444, 0.9072], ["O", 0.3795, 0.047, 0.6898], ["Sn", 0.5116, 0.7446, 0.7368], ["O", 0.9221, 0.5122, 0.8952], ["Sn", 0.8618, 0.3438, 0.6635], ["O", 0.8247, 0.1712, 0.9565], ["Sn", 0.512, 0.7231, 0.8117], ["O", 0.2612, 0.9178, 0.7435], ["Sn", 0.0133, 0.8222, 0.6653], ["O", 0.005, 0.9883, 0.6425], ["O", 0.5394, 0.2551, 0.905], ["Sn", 0.3074, 0.0969, 0.829], ["Sn", 0.515, 0.3553, 0.9406], ["O", 0.8934, 0.6334, 0.814], ["Sn", 0.3434, 0.3547, 0.6629], ["O", 0.4882, 0.1065, 0.7933], ["Sn", 0.3815, 0.4167, 0.7813], ["O", 0.6515, 0.313, 0.9605], ["O", 0.3443, 0.7131, 0.6418], ["Sn", 0.5228, 0.1919, 0.6636], ["O", 0.3709, 0.7052, 0.9032], ["O", 0.9643, 0.4703, 0.9557], ["O", 0.7011, 0.4463, 0.8553], ["O", 0.8641, 0.1792, 0.6408], ["Dy", 0.703, 0.1423, 0.786], ["O", 0.9677, 0.7638, 0.7464], ["O", 0.5484, 0.4299, 0.7989], ["O", 0.2121, 0.9189, 0.8033], ["Sn", 0.3806, 0.8497, 0.8707], ["Sn", 0.4904, 0.6877, 0.665], ["O", 0.6449, 0.8073, 0.9631], ["Dy", 0.3444, 0.518, 0.9247], ["O", 0.8379, 0.9984, 0.859], ["O", 0.4245, 0.9528, 0.9127], ["O", 0.0095, 0.4405, 0.8477], ["O", 0.3482, 0.6603, 0.9601], ["O", 0.5081, 0.5206, 0.6412], ["Sn", 0.2016, 0.8752, 0.9239], ["O", 0.6866, 0.338, 0.6397], ["O", 0.194, 0.2281, 0.691], ["Sn", 0.9738, 0.2984, 0.9299], ["O", 0.4822, 0.0133, 0.6408], ["Sn", 0.4942, 0.8284, 0.9384], ["O", 0.6516, 0.8204, 0.6417], ["O", 0.0198, 0.1504, 0.9105], ["O", 0.9893, 0.3053, 0.6894], ["O", 0.8362, 0.6612, 0.643], ["Sn", 0.0191, 0.7839, 0.7882], ["Dy", 0.1655, 0.546, 0.807], ["Sn", 0.3322, 0.862, 0.6683], ["O", 0.5184, 0.5736, 0.8846], ["O", 0.3462, 0.3247, 0.9142], ["O", 0.3864, 0.2767, 0.8499], ["O", 0.6769, 0.5144, 0.9173], ["Dy", 0.8251, 0.8278, 0.9389], ["O", 0.0586, 0.0794, 0.7427], ["Dy", 0.6273, 0.1452, 0.9278], ["O", 0.6541, 0.9238, 0.7996], ["Sn", 0.3707, 0.9192, 0.7777], ["O", 0.166, 0.3002, 0.6391], ["O", 0.9967, 0.5011, 0.6407], ["Sn", 0.6627, 0.7801, 0.8747], ["Sn", 0.1757, 0.1647, 0.9373], ["O", 0.3542, 0.5219, 0.8153], ["O", 0.1575, 0.3715, 0.7746], ["O", 0.6853, 0.1929, 0.6844], ["Sn", 0.0083, 0.1522, 0.6665], ["O", 0.2434, 0.8586, 0.9632], ["O", 0.0329, 0.4992, 0.7295], ["Sn", 0.8305, 0.3891, 0.7323], ["O", 0.3009, 0.6442, 0.7332], ["O", 0.4033, 0.0181, 0.8523], ["Dy", 0.2649, 0.1164, 0.7218], ["O", 0.5181, 0.36, 0.6843], ["O", 0.6913, 0.7392, 0.8316], ["Sn", 0.8169, 0.3531, 0.8642], ["O", 0.4708, 0.4844, 0.9615], ["O", 0.1764, 0.7775, 0.8871], ["O", 0.7252, 0.8685, 0.7371], ["O", 0.9605, 0.9326, 0.7927], ["O", 0.7919, 0.6384, 0.9647], ["O", 0.1086, 0.03, 0.8448], ["O", 0.3236, 0.5084, 0.6817], ["Sn", 0.825, 0.9462, 0.8182], ["O", 0.2508, 0.6687, 0.8481], ["O", 0.7601, 0.3856, 0.7708], ["O", 0.0133, 0.0071, 0.9606]]}, "definitions": "The barrier for holes is the channel's valence edge less the insulator's, and that for electrons is the insulator's conduction edge less the channel's. By our own rule, the glass's valence edge passes over one filled level for every 20 anions, which in oxides usually puts it 0.2 to 0.7 eV under the highest, and with nitrogen can put it further. Its conduction edge passes over up to as many empty levels that are spread over fewer than ten atoms.", "run_times": ["r²SCAN and HSE06 on the channel's crystal in our DFT code (4 atoms): 11 s on 16 vCPUs (Intel Xeon).", "melt, quench and vibrations of the glass with PET-MAD, 6 runs (116 atoms): 2,142 to 3,039 s each on 4 vCPUs (AMD EPYC).", "r²SCAN relaxation of the glass in our DFT code, 6 runs (116 atoms): 229 to 1,131 s each on 16 vCPUs (AMD EPYC, Intel Xeon).", "levels of the glass in our DFT code, once with HSE06 and twice with dielectric-dependent PBE0, 6 runs (116 atoms): 370 to 496 s each on 16 vCPUs (AMD EPYC).", "melt and quench of the insulator on the channel with PET-MAD, 10 runs (293 atoms): 762 to 4,343 s each on 16 vCPUs (AMD EPYC, Intel Xeon).", "r²SCAN relaxation of the stack in our DFT code, 10 runs (383 atoms): 339 to 1,789 s each on 16 vCPUs (AMD EPYC, Intel Xeon)."]}